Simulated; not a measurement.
{"formula": "Y2SiAt2", "space_group": "R-3m", "property": "relaxed structure and formation energy", "method": {"name": "r²SCAN+rVV10", "program": "our DFT code", "known_error": "On layered crystals in our tests, it missed measured formation enthalpies by 0.08 eV per atom and volumes by 1.9% on average."}, "notes": ["A learned potential took the relaxation's first steps, and DFT finished it. No distortion of lower symmetry was looked for, except any that an order of spins or orbitals brings, so the crystal may be unstable against one.", "The values with spin–orbit coupling rest on a further run, with no atom moved. All the others leave it out. In our tests on six compounds, our DFT code and VASP differed by 0.01 eV per atom on average in the coupling's effect on the formation energy. The states at the Fermi level that it has with the coupling are averaged over about 0.1 eV.", "The hull is built from a list of measured and predicted phases of these elements, in the same method. Most of those were relaxed by a learned potential and then loosely by DFT, which in a few left the potential's cell as it was.", "Our list of phases has no other structure of this formula, so none was compared.", "Nearly all the compounds of At from which the hull is built are copies of like elements' compounds, so a missing competing phase is likelier than usual.", "Spin–orbit coupling, left out unless a result names it, is strong in At. In our r²SCAN tests it raised four astatides' formation energies by 0.2 eV per At atom, lowered KAtF₄'s by as much, and narrowed the astatides' gaps by up to 0.9 eV.", "Astatine has no stable isotope, so this crystal is radioactive.", "With spin–orbit coupling a gap in r²SCAN+rVV10 is usually too narrow, so it needn't be nearer the real one than the gap without."], "caution": "Some of these results are doubtful; see the notes after them.", "structure": {"cell": {"a": 4.244, "c": 32.411}, "sites": [["Y", "6c", 0, 0, 0.3807], ["Si", "3a", 0, 0, 0], ["At", "6c", 0, 0, 0.2207]], "relaxed_in": "r²SCAN+rVV10", "before_relaxation": {"source": "a guess, made by putting other elements into another crystal's structure, with its cell estimated from like compounds, by learned potentials and a fit to DFT's volumes", "space_group": "R-3m", "cell": {"a": 4.264, "c": 33.433}, "sites": [["Y", "6c", 0, 0, 0.3809], ["Si", "3a", 0, 0, 0], ["At", "6c", 0, 0, 0.2204]]}}, "values": {"formation_energy_eV_per_atom": -1.191, "energy_above_hull_meV_per_atom": 0, "band_gap_eV": 0.25, "gap_is_direct": false, "least_direct_gap_eV": 0.68, "density_g_per_cm3": 6.17, "volume_Å3_per_atom": 33.71, "magnetic_order": "none", "formation_energy_with_spin_orbit_eV_per_atom": -1.106, "band_gap_with_spin_orbit_eV": 0.0, "states_at_fermi_level_with_spin_orbit_per_eV_per_atom": 0.06, "dimensions_of_bonding": 2, "is_polar": false, "nearest_neighbours_Å": {"Y–Si": 2.89, "Y–At": 3.24}, "neighbours": {"Y": "3 Si at 2.89 Å and 3 At at 3.24 Å", "Si": "6 Y at 2.89 Å [octahedron, angles 86 to 94°]", "At": "3 Y at 3.24 Å"}, "shortest_distances_of_other_pairs_Å": {"Y–Y": 3.93}, "lowest_mixture_of_other_formulas": [{"formula": "Y3SiAt3", "space_group": "I4_132", "share_of_atoms": 0.467, "formation_energy_eV_per_atom": -1.134, "structure_is_by_analogy": true}, {"formula": "YSi", "space_group": "Cmcm", "share_of_atoms": 0.267, "formation_energy_eV_per_atom": -0.925, "structure_is_from": "the Materials Project"}, {"formula": "YAt3", "space_group": "R-3", "share_of_atoms": 0.267, "formation_energy_eV_per_atom": -1.338, "structure_is_by_analogy": true}], "energy_above_that_mixture_meV_per_atom": -58}, "notes_on_the_results": {"notes": ["With a gap as narrow as this crystal's, r²SCAN+rVV10 can put the wrong valley lowest, as it does in Ge.", "The strongest bonds, judged by their lengths, form layers, and the shortest contact between those is At–At at 4.27 Å.", "The formation energy is relative to hcp Y (ferromagnetic in r²SCAN+rVV10, unlike the real metal; the moments lower that metal by about 40 meV per Y atom), diamond Si and solid At₂ (a calculated form, as the solid has never been made).", "The relaxed crystal is itself among the listed phases, one built by analogy with a form of Y₂GeI₂.", "No moments survive from a start with parallel spins.", "The band gap is indirect, from Γ to the zone-boundary point k = (0.5, 0, 0.5). The least direct gap lies at the zone-boundary point k = (0.5, 0, 0.5). Here k is in the reciprocal axes of the conventional cell.", "With spin–orbit coupling it has no gap, as the valence and conduction bands overlap by at least 0.10 eV.", "In r²SCAN+rVV10, a gap as narrow as this crystal's is often half the real one, or less."]}, "run_times": {"relaxation_and_ground_state": ["The learned potential PET-MAD, first guess at the structure, which DFT may not use (5 atoms): 11 s on 4 vCPUs (AMD EPYC).", "Our DFT code, r²SCAN+rVV10 single point, 5 runs (5 atoms): from 10 s (100 k-points, light settings) to 25 s (392 k-points) on 4 vCPUs, summing to 87 s.", "Our DFT code, r²SCAN+rVV10 relaxation (5 atoms, 98 k-points, 20 steps): 2.4 min on 4 vCPUs (AMD EPYC).", "Our DFT code, r²SCAN+rVV10 relaxation (5 atoms, 338 k-points, 8 steps): 29 s on 16 vCPUs (AMD EPYC).", "Our DFT code, r²SCAN+rVV10 single point with band energies, 2 runs (5 atoms, 169 k-points): 13 s (bands at 8 k-points) and 21 s (bands at 89 k-points) on 4 vCPUs (Intel Xeon).", "Our DFT code, r²SCAN+rVV10+SOC single point with band energies (5 atoms, 100 k-points, bands at 8 k-points): 57 s on 4 vCPUs (Intel Xeon).", "Our DFT code, r²SCAN+rVV10+SOC single point with density of states (5 atoms, 121 k-points, 968-point k-mesh for the density of states): 29 s on 16 vCPUs (Intel Xeon).", "Together these used 38 vCPU-minutes."]}}